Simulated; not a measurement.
{"formula": "La2YNi4Ga2", "space_group": "C2/m", "property": "relaxed structure and formation energy", "method": {"name": "r²SCAN", "program": "dft", "known_error": "On alloys and other crystals with few anions or none in our tests, it missed measured formation enthalpies by 0.05 eV per atom and volumes by 1.5% on average. Its competing phases and elements may have used any of our builds. Put on one zero, their energies agreed within 0.13 meV per atom in nine of ten, but about one magnetic run in fifty ended in another state."}, "notes": ["A learned potential took the relaxation's first steps, and DFT finished it. No distortion of lower symmetry was looked for, except any that an order of spins or orbitals brings, so the crystal may be unstable against one.", "The hull is built from a list of measured and predicted phases of these elements, in the same method. Most of those were relaxed by a learned potential and then loosely by DFT, which in a few left the potential's cell as it was.", "In our tests the cohesive energies of 22 transition metals missed by 0.4 eV per atom on average, and a compound carries its elements' errors in proportion.", "The states at the Fermi level are averaged over about 0.1 eV.", "A label such as Ni1 counts that element's sites, in the structure's order.", "Our list of phases has no other structure of this formula, so none was compared."], "values": {"formation_energy_eV_per_atom": -0.489, "energy_above_hull_meV_per_atom": 45, "cohesive_energy_eV_per_atom": 4.52, "band_gap_eV": 0.0, "states_at_fermi_level_per_eV_per_atom": 0.61, "unenhanced_sommerfeld_coefficient_mJ_per_K2_per_mol_of_atoms": 1.43, "density_g_per_cm3": 7.23, "volume_Å3_per_atom": 18.9, "magnetic_order": "none", "dimensions_of_bonding": 3, "is_polar": false, "nearest_neighbours_Å": {"Ni–Ga": 2.4, "Y–Ni": 2.8, "La–Ni": 2.82}, "neighbours": {"La": "6 Ni at 2.82 to 3.13 Å, 4 Ga (1 at 3.11, 2 at 3.33 and 1 at 3.42 Å), 3 La (1 at 3.41 and 2 at 3.65 Å) and 2 Y at 3.80 Å", "Y": "8 Ni (2 at 2.80, 4 at 3.15 and 2 at 3.17 Å, the nearest two 180° apart), 6 Ga at 3.37 Å and 4 La at 3.80 Å", "Ni1": "2 Ga at 2.54 Å, 2 Ni at 2.63 and 2.72 Å, 5 La (2 at 2.91, 1 at 2.95 and 2 at 3.13 Å) and 1 Y at 3.17 Å", "Ni2": "3 Ga (1 at 2.40 and 2 at 2.41 Å), 3 Ni (2 at 2.56 and 1 at 2.63 Å), 3 Y (1 at 2.80 and 2 at 3.15 Å) and 1 La at 2.82 Å", "Ga": "5 Ni (1 at 2.40, 2 at 2.41 and 2 at 2.54 Å), 4 La (1 at 3.11, 2 at 3.33 and 1 at 3.42 Å) and 3 Y at 3.37 Å [icosahedron]"}, "lowest_mixture_of_other_formulas": [{"formula": "LaNiGa", "space_group": "P2_1/c", "share_of_atoms": 0.667, "formation_energy_eV_per_atom": -0.615, "structure_is_from": "the Materials Project"}, {"formula": "Y15Ni32", "space_group": "F-43m", "share_of_atoms": 0.307, "formation_energy_eV_per_atom": -0.371, "structure_is_from": "the Materials Project"}, {"formula": "YNi", "space_group": "Pnma", "share_of_atoms": 0.026, "formation_energy_eV_per_atom": -0.374, "structure_is_from": "the Materials Project"}], "energy_above_that_mixture_meV_per_atom": 45}, "structure": {"cell": {"a": 9.918, "b": 4.183, "c": 8.299, "beta": 98.84}, "sites": [["La", "4i", 0.3771, 0, 0.6231], ["Y", "2a", 0, 0, 0], ["Ni", "4i", 0.0837, 0, 0.6461], ["Ni", "4i", 0.2627, 0, 0.9145], ["Ga", "4i", 0.3209, 0, 0.2055]], "relaxed_in": "r²SCAN", "before_relaxation": {"source": "a calculated one from the Open Quantum Materials Database", "space_group": "C2/m", "cell": {"a": 9.966, "b": 4.203, "c": 8.32, "beta": 98.54}, "sites": [["La", "4i", 0.3766, 0, 0.624], ["Y", "2a", 0, 0, 0], ["Ni", "4i", 0.0835, 0, 0.6414], ["Ni", "4i", 0.2633, 0, 0.915], ["Ga", "4i", 0.3208, 0, 0.2091]]}}, "notes_on_the_results": {"notes": ["The formation energy is relative to double hcp La, hcp Y (ferromagnetic in r²SCAN, unlike the real metal; the moments lower that metal by about 40 meV per Y atom), ferromagnetic fcc Ni and α-Ga.", "No lower state came from starting with parallel or opposed spins."]}, "run_times": {"relaxation_and_ground_state": ["The learned potential PET-OMat, first guess at the structure, which DFT may not use (9 atoms): 17 s on 4 vCPUs (AMD EPYC).", "r²SCAN single point, 5 runs (9 atoms): from 13 s (240 k-points, light settings) to 18 s (60 k-points, spin-polarised) on 4 vCPUs (AMD EPYC), summing to 74 s.", "r²SCAN single point, 9 runs: from 9 s (9 atoms, 200 k-points, spin-polarised, light settings) to 36 s (18 atoms, 120 k-points, spin-polarised, light settings) on 16 vCPUs (AMD EPYC), summing to 2.9 min.", "r²SCAN relaxation (9 atoms, 240 k-points, 6 steps): 18 s on 16 vCPUs (AMD EPYC).", "r²SCAN single point with band energies (9 atoms, 288 k-points, bands at 369 k-points): 19 s on 16 vCPUs (AMD EPYC).", "Together these used 62 vCPU-minutes."]}}